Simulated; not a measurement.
{"formula": "Hg3ZnS4", "space_group": "P-43m", "property": "refractive index and optical absorption", "method": {"name": "r²SCAN+rVV10 by independent particles, moved to HSE06's gap, without excitons, local fields, phonons or spin–orbit coupling", "program": "dft", "known_error": "In our tests on 54 crystals with direct gaps over 1.2 eV, it missed the refractive index measured below the gap by 3% on average, while Abbe numbers were about a quarter too high, and absorption near the edge was often only half the measured."}, "notes": ["The onsets share the error of HSE06's gap. In our tests on 150 semiconductors to which it gave 1 to 4 eV, HSE06 missed the measured gap by 0.3 eV on average, and was up to about 1 eV too narrow in ionic ones.", "The remaining notes are on the crystal's structure and ground state.", "The ground state's two gaps alone don't show whether spin–orbit coupling has inverted the bands."], "caution": "Some of these results are doubtful; see the notes after them.", "values": {"refractive_index_at_long_wavelengths": 2.75, "electronic_permittivity": 7.56, "refractive_index_at_589_nm": 2.8, "abbe_number": null, "onset_of_direct_absorption_at_1_per_μm_eV": 1.06, "onset_above_band_gap_eV": 0.01, "onset_of_direct_absorption_at_10_per_μm_eV": 2.33, "direct_absorption_at_589_nm_per_μm": 8.7, "efficiency_of_an_ideal_solar_cell_0.5_μm_thick_by_direct_absorption_percent": 31.2}, "structure": {"cell": {"a": 5.757}, "sites": [["Hg", "3c", 0, 0.5, 0.5], ["Zn", "1a", 0, 0, 0], ["S", "4e", 0.2343, 0.2343, 0.2343]], "relaxed_in": "r²SCAN+rVV10", "starting_structure": "a calculated one from the Alexandria database"}, "ground_state": {"method": "r²SCAN+rVV10", "program": "dft", "energy_above_hull_meV_per_atom": 42, "magnetic_order": "none"}, "notes_on_the_results": {"notes": ["Every transition is moved up by 0.65 eV, which makes the least direct gap 1.04 eV, as in HSE06. That is also its band gap.", "The transition across r²SCAN+rVV10's least direct gap, at Γ, is allowed: its Kane energy 2|p|²/m is 7.63 eV, as a mean over polarisations. That is summed over the 3 transitions within about 0.03 eV of the lowest.", "Up to 8 eV, the mean ε₂, smoothed, has peaks of 7.0 at 3.6 eV, 5.9 at 6.0 eV and 8.7 at 6.7 eV.", "Light of 589 nm lies above the direct gap, so the index there is the real part of a complex one, which we haven't tested and which can change fast with the wavelength. The index rises by 0.0151 from 656 to 486 nm, for an Abbe number of 119.4, which doesn't count, since the crystal absorbs at or near those wavelengths.", "Sunlight (AM1.5G) offers 45.9 mA/cm² above the band gap of 1.04 eV, of which a film 500 nm thick on a mirror, with no reflection at its front, absorbs 45.0. With only the radiative loss of a perfect absorber with that gap, a film's efficiency would be 31.2%. That is as uncertain as the absorption near the edge.", "The shift exceeds the gap that it corrects, so the strength of the absorption near the edge is uncertain.", "The remaining notes are on the crystal's structure and ground state.", "In r²SCAN+rVV10, a gap as narrow as this crystal's is often half the real one, or less."]}, "run_times": {"this_property": ["HSE06 single point with band energies (8 atoms, 5×5×5 k-mesh, bands at 2 k-points): 26 s on 16 vCPUs (AMD EPYC).", "r²SCAN+rVV10 single point with independent-particle optics, 2 runs (8 atoms, 256 k-points): 13 s (1 k-point for the optics, 11 empty bands) and 81 s (36 empty bands) on 4 vCPUs (AMD EPYC).", "Together these used 13 vCPU-minutes."]}}